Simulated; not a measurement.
{"molecule": "TaCl3(OH)", "what": "How trichloro(hydroxo)tantalum ionises, takes up an electron and breaks into ions, in the gas", "formula": "HCl3OTa", "ligands": {"OH": "hydroxo"}, "about": "Each species is calculated as one molecule in vacuum, in its lowest form found. Molecules are chosen to fill series, and some have never been made.", "series": ["The ions of MCl3(OH), in the gas", "The ions of TaCl3X, in the gas", "The ions of TaClₙ(OH), in the gas", "The ions of TaCl₄₋ₙ(OH)ₙ, in the gas", "Ions by the loss of Cl from MCl3(OH), in the gas", "Ions by the loss of Cl from TaCl3X, in the gas", "Ions by the loss of Cl from TaClₙ(OH), in the gas", "Ions by the loss of OH from MCl3(OH), in the gas", "Ions by the loss of X from TaCl3X, in the gas", "Ions by the loss of OH from TaClₙ(OH), in the gas"], "method": {"program": "PySCF 2.15.1, with density fitting. Our own code converges most of its orbitals, by direct minimisation, moves the atoms, and does some of its sums in a faster order.", "structures": "Relaxed in ωB97X-D3(BJ) and def2-TZVP (def2-SVP on C and H past 12 atoms), with core potentials beyond Kr, and with diffuse s and p functions for an anion. Differences of its forces gave the harmonic vibrations. Hirshfeld's charges and spins rest on spherical, spin-restricted Hartree–Fock atoms in their ground configurations, with fractional fillings.", "search": "A neutral's shapes, conformers and spins were searched with the learned potential OrbMol-v2, and then with DFT. Each ion was relaxed in its likely spins, first in def2-SVP, from the neutral's structure, from forms that the potential proposed and, with up to 8 atoms, from stretched and bent ones. It's the lowest form that any start reached, even if its bonds changed. Other isomers weren't searched for, and may lie lower. For TaCl2(OH)⁻, a low form with other bonds that the search had passed over was then tried in ωB97M-V. Whatever its spin, such a further form is given only if, with the shared terms, it's over 0.05 eV below the first in ωB97M-V, and below it in another functional too.", "energies": "Differences of single points on those structures, with all electrons and scalar relativity (X2C), in x2c-TZVPPall with diffuse s, p and d functions (on H, x2c-TZVPall with a diffuse s). Each electronic state is the lowest found in ωB97X-D3(BJ), and the other methods start from it. Open shells are unrestricted, and so is a singlet where that was found to lower it. The main method is ωB97M-V, whose VV10 term is added after convergence, and B2GP-PLYP is a double hybrid. Each species has the spin that is lowest in ωB97M-V, unless all three other functionals put another lower. PBE0, and r²SCAN more so, tend to spread a hole or an extra electron too widely, which makes such ions too stable. An anion counts only if it holds its electron, in ωB97M-V and at its own structure, since the energy of one that doesn't depends on the basis.", "CCSD(T)": "On BHandHLYP's determinant of the same state, in x2c-QZVPPall with diffuse s to f functions (on H, x2c-TZVPPall with diffuse s and p). The empty orbitals are cut to the natural ones with fillings over about 10⁻⁴, and MP2 adds the rest. The valence is correlated, with the outer core of groups 1 to 12 and the filled d shell of groups 13 and 14. It isn't extrapolated to a complete basis.", "shared_terms": "Every method's value includes the same spin–orbit shift, from two-component X2C with Boettger's screening, in a split-valence basis, with 30% exact and 70% non-collinear Slater exchange, whose spin part is scaled where a transition metal's spin would otherwise change. In tests that scaling itself lowered a state by up to 0.14 eV (2% of an ionisation energy), and which states had it isn't recorded. The shift can also miss much of a degenerate level's lowering, which matters most in small radicals of heavy metals. Adiabatic values and thresholds are for 0 K, with the same unscaled zero-point energies. Vertical ones have none. An affinity is positive where the anion lies below the neutral.", "neutrals_whose_search_was_refined_in_PBE0-D3(BJ)_in_dft": ["TaCl3(OH)", "TaCl3", "OH"]}, "checks_against_measurements": ["On 24 measured vertical ionisation energies of transition metals' compounds (d⁰ and d¹⁰ halides and oxides, metallocenes and two carbonyls), ωB97M-V is off by a mean of 0.22 eV (2.3%), which passes the limit of 5% that was set beforehand, as do its trends. It had no case like this one, so this counts as unchecked.", "On 23 measured adiabatic ionisation energies of transition metals' compounds (small oxides, carbonyls, Cp compounds and three monofluorides), ωB97M-V is off by a mean of 0.22 eV (2.9%), which passes the limit of 5% that was set beforehand, as do its trends. It had no case like this one, so this counts as unchecked.", "On 36 measured adiabatic electron affinities of transition metals' compounds (mostly oxides and carbonyls, with only two halides), ωB97M-V is off by a mean of 0.20 eV (9.8%), which passes the limit of 12% that was set beforehand, as do its trends. It had no case like this one, so this counts as unchecked.", "On 14 measured vertical detachment energies (two thirds of them of metal halides' closed-shell anions), ωB97M-V is off by a mean of 0.13 eV (2.7%), but that is too few to judge. It gave no value for 1 more. Its mean signed error is -2.0%, and its largest is 0.22 eV. Its differences between related molecules are 17% off, and 5 of the 5 that are clearly not zero have the right sign. The other methods' mean errors are PBE0-D3(BJ) 11.1% on 14, r²SCAN-D4 15.0% on 14, B2GP-PLYP-D3(BJ) 5.4% on 14, CCSD(T) 1.2% on 14.", "On 16 measured thresholds of dissociative ionisation (of halomethanes, three hydrides and three carbonyls), ωB97M-V is off by a mean of 0.25 eV (2.1%), which passes the limit of 3% that was set beforehand, as do its trends. It had no case like this one, so this counts as unchecked.", "Vertical affinities and the other thresholds have no check of their own."], "check_of_the_search": "120 of these molecules, of up to 25 atoms, were drawn at random and calculated again from other starts, with twice the search. Of 63 main-group ones, 59 kept their ionisation energies and adiabatic affinity within 0.05 eV (about 0.5% of an ionisation energy), and in 1 a value changed by over 0.2 eV or only one search found the ion. Of 57 with a transition metal, 54 kept their ionisation energies and adiabatic affinity within 0.05 eV (about 0.5% of an ionisation energy), and in none a value changed by over 0.2 eV or only one search found the ion.", "check_in_a_second_code": "Psi4 1.11 repeated ωB97M-V's single points for 56 small molecules drawn at random, from its own first guess and with no search for the electronic state. Of 99 adiabatic ionisation energies and affinities, 88 agree within 0.02 eV (about 0.2% of an ionisation energy, or 1% of an affinity), and 9 differ by over 0.1 eV. In 8 of those Psi4's total energies are the higher, as they would be if it stopped in a higher state. The median difference is 0.3 meV. ", "doubts": ["Some of these results are doubtful; see the notes after them."], "ionisation": {"vertical_ionisation_energy": {"eV": {"ωB97M-V": 7.58, "PBE0-D3(BJ)": 7.47, "r²SCAN-D4": 7.35, "B2GP-PLYP-D3(BJ)": 7.33, "CCSD(T)": 7.4}, "agreement": "They agree on its sign, and span 0.25 eV (3% of ωB97M-V's).", "of_which_eV": {"spin–orbit": 0.03}}, "adiabatic_ionisation_energy": {"eV": {"ωB97M-V": 6.79, "PBE0-D3(BJ)": 6.69, "r²SCAN-D4": 6.61, "B2GP-PLYP-D3(BJ)": 6.59, "CCSD(T)": 6.69}, "agreement": "They agree on its sign, and span 0.20 eV (3% of ωB97M-V's).", "of_which_eV": {"zero-point": 0.02, "spin–orbit": 0.0}}, "the_ion's_relaxation_from_the_neutral's_structure_in_ωB97M-V_eV": -0.78, "the_orbital_that_is_emptied_in_ωB97M-V": {"percent_on": {"Ta 5d": 65, "Cl 3p": 19, "Ta 6s": 6, "beyond the free atoms' filled and partly filled shells": 6}, "rms_radius_Å": 1.6, "without_that_electron_it_is_a": "singlet"}}, "attachment": {"vertical_electron_affinity": {"eV": {"ωB97M-V": 0.94, "PBE0-D3(BJ)": 0.89, "r²SCAN-D4": 0.78, "B2GP-PLYP-D3(BJ)": 0.79, "CCSD(T)": 0.85}, "agreement": "They agree on its sign, and span 0.16 eV (17% of ωB97M-V's).", "of_which_eV": {"spin–orbit": 0.03}}, "adiabatic_electron_affinity": {"eV": {"ωB97M-V": 1.66, "PBE0-D3(BJ)": 1.44, "r²SCAN-D4": 1.46, "B2GP-PLYP-D3(BJ)": 1.53, "CCSD(T)": 1.73}, "agreement": "They agree on its sign, and span 0.29 eV (17% of ωB97M-V's).", "of_which_eV": {"zero-point": 0.01, "spin–orbit": 0.05}}, "anion's_vertical_detachment_energy": {"eV": {"ωB97M-V": 2.62, "PBE0-D3(BJ)": 2.39, "r²SCAN-D4": 2.33, "B2GP-PLYP-D3(BJ)": 2.43, "CCSD(T)": 2.59}, "agreement": "They agree on its sign, and span 0.29 eV (11% of ωB97M-V's).", "of_which_eV": {"spin–orbit": 0.09}}, "the_ion's_relaxation_from_the_neutral's_structure_in_ωB97M-V_eV": -0.69, "the_extra_electron's_orbital_in_the_relaxed_anion_in_ωB97M-V": {"percent_on": {"Ta 5d": 71, "Ta 6s": 27}, "rms_radius_Å": 1.6, "note": "One of the two states is a broken-symmetry singlet, which can make this orbital too local.", "without_that_electron_it_is_a": "doublet"}}, "breaking": {"a_threshold_is": "The least energy that an electron has to bring, for two parts at rest in their lowest forms. An ion can appear later than that, since no barrier or rate of breaking is calculated, and attachment happens only at the molecule's resonances, which aren't calculated either. A negative threshold means that the step gives out energy. To break a bond into neutrals or an ion pair, an electron usually has to excite the molecule first, which can take several eV more than the energy given. Only the breaks that are listed were calculated, and another, such as one within a ligand or the loss of H2 or HX, may need less.", "breaks": [{"parts": [{"species": "TaCl2(OH)", "name": "dichloro(hydroxo)tantalum", "spins": {"TaCl2(OH)": "singlet", "TaCl2(OH)⁺": "doublet", "TaCl2(OH)⁻": "doublet"}, "in_ωB97M-V_eV": {"adiabatic ionisation energy": 7.26, "adiabatic electron affinity, to TaCl2(OH)⁻ (rearranged)": 0.88}, "notes": ["TaCl2(OH)⁻ has 1 new Ta–H contact at a bonding distance (2.27 Å).", "In ωB97M-V a doublet form of TaCl2(OH)⁻ with the neutral's bonds lies 0.09 eV higher at 0 K, and gives an affinity of 0.79 eV."]}, {"species": "Cl", "name": "chlorine atom", "spins": {"Cl": "doublet", "Cl⁺": "triplet", "Cl⁻": "singlet"}, "in_ωB97M-V_eV": {"adiabatic ionisation energy": 12.99, "adiabatic electron affinity": 3.59}}], "thresholds": [{"bond dissociation energy at 0 K": "TaCl3(OH) → TaCl2(OH) + Cl", "eV": {"ωB97M-V": 4.21, "PBE0-D3(BJ)": 4.35, "r²SCAN-D4": 4.41, "B2GP-PLYP-D3(BJ)": 4.31, "CCSD(T)": 4.18}, "agreement": "They agree on its sign, and span 0.23 eV (5% of ωB97M-V's).", "of_which_eV": {"zero-point": -0.05, "spin–orbit": -0.14}}, {"dissociative ionisation": "e⁻ + TaCl3(OH) → TaCl2(OH)⁺ + Cl + 2 e⁻", "eV": {"ωB97M-V": 11.47, "PBE0-D3(BJ)": 11.44, "r²SCAN-D4": 11.47, "B2GP-PLYP-D3(BJ)": 11.4, "CCSD(T)": 11.37}, "agreement": "They agree on its sign, and span 0.10 eV (1% of ωB97M-V's).", "of_which_eV": {"zero-point": -0.03, "spin–orbit": -0.03}, "dissociation_energy_of_TaCl3(OH)⁺_into_these_in_ωB97M-V_eV": 4.68}, {"dissociative ionisation": "e⁻ + TaCl3(OH) → TaCl2(OH) + Cl⁺ + 2 e⁻", "eV": {"ωB97M-V": 17.2, "PBE0-D3(BJ)": 17.32, "r²SCAN-D4": 17.44, "B2GP-PLYP-D3(BJ)": 17.2, "CCSD(T)": 17.09}, "agreement": "They agree on its sign, and span 0.35 eV (2% of ωB97M-V's).", "of_which_eV": {"zero-point": -0.05, "spin–orbit": -0.11}, "dissociation_energy_of_TaCl3(OH)⁺_into_these_in_ωB97M-V_eV": 10.41}, {"dissociative attachment": "e⁻ + TaCl3(OH) → TaCl2(OH)⁻ (rearranged) + Cl", "eV": {"ωB97M-V": 3.33, "PBE0-D3(BJ)": 3.43, "r²SCAN-D4": 3.54, "B2GP-PLYP-D3(BJ)": 3.34, "CCSD(T)": 3.16}, "agreement": "They agree on its sign, and span 0.38 eV (11% of ωB97M-V's).", "of_which_eV": {"zero-point": -0.08, "spin–orbit": -0.06}, "dissociation_energy_of_TaCl3(OH)⁻_into_these_in_ωB97M-V_eV": 4.99}, {"dissociative attachment": "e⁻ + TaCl3(OH) → TaCl2(OH) + Cl⁻", "eV": {"ωB97M-V": 0.62, "PBE0-D3(BJ)": 0.83, "r²SCAN-D4": 0.84, "B2GP-PLYP-D3(BJ)": 0.8, "CCSD(T)": 0.66}, "agreement": "They agree on its sign, and span 0.22 eV (35% of ωB97M-V's).", "of_which_eV": {"zero-point": -0.05, "spin–orbit": -0.1}, "dissociation_energy_of_TaCl3(OH)⁻_into_these_in_ωB97M-V_eV": 2.28}, {"ion pair": "e⁻ + TaCl3(OH) → TaCl2(OH)⁺ + Cl⁻ + e⁻", "eV": {"ωB97M-V": 7.88, "PBE0-D3(BJ)": 7.92, "r²SCAN-D4": 7.9, "B2GP-PLYP-D3(BJ)": 7.89, "CCSD(T)": 7.85}, "agreement": "They agree on its sign, and span 0.07 eV (1% of ωB97M-V's).", "of_which_eV": {"zero-point": -0.03, "spin–orbit": 0.01}}]}, {"parts": [{"species": "TaCl3", "name": "tantalum trichloride", "spins": {"TaCl3": "singlet", "TaCl3⁺": "doublet", "TaCl3⁻": "quartet"}, "in_ωB97M-V_eV": {"adiabatic ionisation energy": 7.69, "adiabatic electron affinity": 1.27}}, {"species": "OH", "name": "hydroxyl radical", "spins": {"OH": "doublet", "OH⁺": "triplet", "OH⁻": "singlet"}, "in_ωB97M-V_eV": {"adiabatic ionisation energy": 12.98, "adiabatic electron affinity": 1.7}}], "thresholds": [{"bond dissociation energy at 0 K": "TaCl3(OH) → TaCl3 + OH", "eV": {"ωB97M-V": 4.81, "PBE0-D3(BJ)": 4.85, "r²SCAN-D4": 4.88, "B2GP-PLYP-D3(BJ)": 4.92, "CCSD(T)": 4.83}, "agreement": "They agree on its sign, and span 0.11 eV (2% of ωB97M-V's).", "of_which_eV": {"zero-point": -0.13, "spin–orbit": -0.12}}, {"dissociative ionisation": "e⁻ + TaCl3(OH) → TaCl3⁺ + OH + 2 e⁻", "eV": {"ωB97M-V": 12.5, "PBE0-D3(BJ)": 12.36, "r²SCAN-D4": 12.37, "B2GP-PLYP-D3(BJ)": 12.42, "CCSD(T)": 12.42}, "agreement": "They agree on its sign, and span 0.14 eV (1% of ωB97M-V's).", "of_which_eV": {"zero-point": -0.11, "spin–orbit": 0.04}, "dissociation_energy_of_TaCl3(OH)⁺_into_these_in_ωB97M-V_eV": 5.72}, {"dissociative ionisation": "e⁻ + TaCl3(OH) → TaCl3 + OH⁺ + 2 e⁻", "eV": {"ωB97M-V": 17.78, "PBE0-D3(BJ)": 17.8, "r²SCAN-D4": 17.88, "B2GP-PLYP-D3(BJ)": 17.85, "CCSD(T)": 17.75}, "agreement": "They agree on its sign, and span 0.13 eV (1% of ωB97M-V's).", "of_which_eV": {"zero-point": -0.17, "spin–orbit": -0.12}, "dissociation_energy_of_TaCl3(OH)⁺_into_these_in_ωB97M-V_eV": 11.0}, {"dissociative attachment": "e⁻ + TaCl3(OH) → TaCl3⁻ + OH", "eV": {"ωB97M-V": 3.54, "PBE0-D3(BJ)": 3.43, "r²SCAN-D4": 3.6, "B2GP-PLYP-D3(BJ)": 3.68, "CCSD(T)": 3.52}, "agreement": "They agree on its sign, and span 0.25 eV (7% of ωB97M-V's).", "of_which_eV": {"zero-point": -0.15, "spin–orbit": 0.05}, "dissociation_energy_of_TaCl3(OH)⁻_into_these_in_ωB97M-V_eV": 5.2}, {"dissociative attachment": "e⁻ + TaCl3(OH) → TaCl3 + OH⁻", "eV": {"ωB97M-V": 3.1, "PBE0-D3(BJ)": 3.27, "r²SCAN-D4": 3.27, "B2GP-PLYP-D3(BJ)": 3.18, "CCSD(T)": 3.05}, "agreement": "They agree on its sign, and span 0.22 eV (7% of ωB97M-V's).", "of_which_eV": {"zero-point": -0.13, "spin–orbit": -0.12}, "dissociation_energy_of_TaCl3(OH)⁻_into_these_in_ωB97M-V_eV": 4.76}, {"ion pair": "e⁻ + TaCl3(OH) → TaCl3⁺ + OH⁻ + e⁻", "eV": {"ωB97M-V": 10.8, "PBE0-D3(BJ)": 10.79, "r²SCAN-D4": 10.75, "B2GP-PLYP-D3(BJ)": 10.68, "CCSD(T)": 10.64}, "agreement": "They agree on its sign, and span 0.16 eV (1% of ωB97M-V's).", "of_which_eV": {"zero-point": -0.11, "spin–orbit": 0.04}}]}], "notes": ["In ωB97M-V the lowest dissociative ionisation here is e⁻ + TaCl3(OH) → TaCl2(OH)⁺ + Cl + 2 e⁻, at 11.47 eV. It's the lowest in the other methods too.", "In ωB97M-V the lowest dissociative attachment here is e⁻ + TaCl3(OH) → TaCl2(OH) + Cl⁻, at 0.62 eV. It's the lowest in the other methods too."]}, "structures": [{"species": "TaCl3(OH)", "spin": "doublet", "⟨S²⟩_in_ωB97M-V": 0.75, "in_ωB97X-D3(BJ)": {"parts": [{"part": "Ta", "count": 1, "Hirshfeld_charge_e": 0.6, "Hirshfeld_spin": 0.8}, {"part": "Cl", "count": 3, "distances_Å": {"Ta–Cl": 2.293}, "Hirshfeld_charge_e": -0.17, "Hirshfeld_spin": 0.05}, {"part": "OH", "count": 1, "distances_Å": {"Ta–O": 1.872}, "Hirshfeld_charge_e": -0.11, "Hirshfeld_spin": 0.03}], "angles_degrees": {"Cl–Ta–Cl": [100, 101, 125], "Cl–Ta–O": [102, 130]}, "zero_point_energy_eV": 0.45, "harmonic_wavenumbers_cm⁻¹": "79 106 108 137 174 307 390 400 403 466 744 3938", "atoms_Å": "Ta 0.000 0.000 0.000; Cl -1.142 1.729 -0.982; Cl -1.476 -0.589 1.654; Cl 1.928 0.213 1.223; O 0.588 -0.971 -1.489; H 0.472 -1.820 -1.916"}}, {"species": "TaCl3(OH)⁺", "spin": "singlet", "starts_relaxed": {"by the learned potential": 28, "by DFT": 8}, "in_ωB97X-D3(BJ)": {"parts": [{"part": "Ta", "count": 1, "Hirshfeld_charge_e": 0.86}, {"part": "Cl", "count": 3, "distances_Å": {"Ta–Cl": 2.214}, "Hirshfeld_charge_e": 0.04}, {"part": "OH", "count": 1, "distances_Å": {"Ta–O": 1.802}, "Hirshfeld_charge_e": 0.03}], "angles_degrees": {"Cl–Ta–Cl": [109], "Cl–Ta–O": [110]}, "zero_point_energy_eV": 0.469, "harmonic_wavenumbers_cm⁻¹": "122 122 126 181 182 336 349 465 476 476 867 3860", "atoms_Å": "Ta 0.000 0.000 0.000; Cl -0.744 1.913 -0.829; Cl -1.521 -0.846 1.367; Cl 1.874 0.363 1.122; O 0.316 -1.157 -1.345; H 0.483 -1.773 -2.067"}}, {"species": "TaCl3(OH)⁻", "spin": "singlet", "⟨S²⟩_in_ωB97M-V": 0.24, "spins_relaxed": ["singlet", "triplet"], "electronic_energies_of_other_low_spins_over_this_one_eV": {"triplet": {"ωB97M-V": 0.2, "PBE0-D3(BJ)": 0.07, "r²SCAN-D4": 0.15, "B2GP-PLYP-D3(BJ)": 0.17}}, "starts_relaxed": {"by the learned potential": 48, "by DFT": 18}, "in_ωB97X-D3(BJ)": {"parts": [{"part": "Ta", "count": 1, "Hirshfeld_charge_e": 0.18, "Hirshfeld_spin": 0.0}, {"part": "Cl", "count": 1, "distances_Å": {"Ta–Cl": 2.354}, "Hirshfeld_charge_e": -0.29, "Hirshfeld_spin": 0.0}, {"part": "Cl", "count": 1, "distances_Å": {"Ta–Cl": 2.383}, "Hirshfeld_charge_e": -0.32, "Hirshfeld_spin": 0.0}, {"part": "Cl", "count": 1, "distances_Å": {"Ta–Cl": 2.402}, "Hirshfeld_charge_e": -0.34, "Hirshfeld_spin": 0.0}, {"part": "OH", "count": 1, "distances_Å": {"Ta–O": 1.924}, "Hirshfeld_charge_e": -0.23, "Hirshfeld_spin": 0.0}], "angles_degrees": {"Cl–Ta–Cl": [88, 93, 179], "Cl–Ta–O": [86, 92, 174]}, "zero_point_energy_eV": 0.438, "harmonic_wavenumbers_cm⁻¹": "46 102 120 131 211 294 328 332 392 496 657 3950", "atoms_Å": "Ta 0.000 0.000 0.000; Cl -1.739 1.127 -1.118; Cl -0.760 0.676 2.155; Cl 1.795 -1.168 1.088; O 0.748 -0.638 -1.654; H 1.528 -1.193 -1.689"}}], "notes_on_the_results": {"doubts": ["In ωB97M-V, TaCl3(OH)⁻ is a mixture of spins (⟨S²⟩ is 0.24, against 0.00 for a pure singlet), and no energy is corrected for that.", "The triplet of TaCl2(OH) lies too close to its singlet to be sure of its spin.", "In ωB97M-V, TaCl2(OH) is a mixture of spins (⟨S²⟩ is 0.32, against 0.00 for a pure singlet), and no energy is corrected for that.", "The methods disagree on the spin of TaCl3: the triplet is lower in PBE0-D3(BJ), by up to 0.03 eV. The relaxed TaCl3 is taken as the singlet in every method.", "In ωB97M-V, TaCl3 is a mixture of spins (⟨S²⟩ is 0.43, against 0.00 for a pure singlet), and no energy is corrected for that.", "The doublet of TaCl3⁻ lies too close to its quartet to be sure of its spin."]}, "run_times": ["ωB97X-D3(BJ) relaxations of a neutral species, with its vibrations, and its single points in four functionals and with spin–orbit coupling, and its ions at that structure, its Hartree–Fock orbitals and its dipole in small fields, in PySCF (6 atoms): 878 s on 8 vCPUs (AMD EPYC).", "CCSD(T) in a quadruple-zeta basis, in PySCF, 18 runs (4 to 6 atoms): 348 to 3,066 s each on 16 vCPUs (AMD EPYC, Intel Xeon).", "search over the ions' shapes, conformers and spins, with the learned potential OrbMol-v2, 3 runs (4 to 6 atoms): 21 to 40 s each on 4 vCPUs (AMD EPYC).", "ωB97X-D3(BJ) relaxations of a cation, with its vibrations, and its single points in four functionals and with spin–orbit coupling, in PySCF (6 atoms): 417 s on 8 vCPUs (Intel Xeon).", "ωB97X-D3(BJ) relaxations of an anion, with its vibrations, and its single points in four functionals and with spin–orbit coupling, in PySCF (6 atoms): 1,452 s on 8 vCPUs (AMD EPYC).", "search over shapes, conformers and spins, with the learned potential OrbMol-v2 (5 atoms): 25 s on 4 vCPUs (Intel Xeon).", "ωB97X-D3(BJ) relaxations of a neutral species, with its vibrations, and its single points in four functionals and with spin–orbit coupling, and its ions at that structure, its Hartree–Fock orbitals and its dipole in small fields, in PySCF, 4 runs (1 to 5 atoms): 20 to 1,350 s each on 4 vCPUs (AMD EPYC).", "ωB97X-D3(BJ) relaxations of a cation, with its vibrations, and its single points in four functionals and with spin–orbit coupling, in PySCF, 4 runs (1 to 5 atoms): 14 to 685 s each on 4 vCPUs (AMD EPYC, Intel Xeon).", "ωB97X-D3(BJ) relaxations of an anion, with its vibrations, and its single points in four functionals and with spin–orbit coupling, in PySCF, 5 runs (1 to 5 atoms): 13 to 2,117 s each on 4 vCPUs (AMD EPYC, Intel Xeon).", "CCSD(T) in a quadruple-zeta basis, in PySCF, 6 runs (1 to 2 atoms): 6 to 10 s each on 4 vCPUs (AMD EPYC).", "a repeat of two charges' ωB97M-V single points, for the orbital between them, in PySCF (6 atoms): 99 s on 8 vCPUs (Intel Xeon)."]}